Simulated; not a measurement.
{"formula": "Ca2Au9Zn3", "space_group": "C222", "property": "Bader charges", "method": {"name": "r²SCAN, with Bader's analysis of the density", "program": "our DFT code", "known_error": "In our tests on over 100 crystals, our DFT code's and VASP's mean charges of an element differed by 0.01 e in the median, and by about 0.3 e at most, in perchlorates, where our DFT code's match a calculation with all the electrons."}, "notes": ["Sites are numbered by element in the order of the structure's list, and are given only where an element's atoms differ by 0.05 e or more.", "A Bader charge is not an oxidation state: in a salt it's usually smaller, and in an alloy it also counts how the atoms share the space.", "Our own script averages the atoms' charges, and gives any maximum of the density on a bond between two like atoms of a non-metal or metalloid to those atoms.", "Electrons between the atoms, as in an electride, count as an atom's unless the density has a maximum there.", "The values leave out spin–orbit coupling."], "structure": {"cell": {"a": 5.301, "b": 9.914, "c": 9.905}, "sites": [["Ca", "4k", 0.25, 0.25, 0.2434], ["Au", "2a", 0, 0, 0], ["Au", "4k", 0.25, 0.25, 0.5425], ["Au", "4k", 0.25, 0.25, 0.9412], ["Au", "8l", 0.2475, 0.4498, 0.7405], ["Zn", "2b", 0, 0.5, 0], ["Zn", "2c", 0.5, 0, 0.5], ["Zn", "2d", 0, 0, 0.5]], "relaxed_in": "r²SCAN", "starting_structure": "a calculated one from the Materials Project"}, "values": {"mean_charges_e": {"Ca": 1.48, "Au": -0.52, "Zn": 0.57}, "charges_of_unlike_sites_e": {"Au1": -0.3, "Au2": -0.58, "Au3": -0.5, "Au4": -0.55, "Zn1": 0.61, "Zn2": 0.56, "Zn3": 0.54}, "mean_basin_volumes_Å3": {"Ca": 12.9, "Au": 21.9, "Zn": 12.4}}, "ground_state": {"method": "r²SCAN", "program": "our DFT code", "energy_above_hull_meV_per_atom": 7, "magnetic_order": "none"}, "notes_on_the_results": {"notes": ["The remaining notes are on the crystal's structure and ground state.", "The crystal lies 7 meV per atom above another structure of this formula, one from Alexandria in space group C2/c."]}, "run_times": {"this_property": ["Our DFT code, r²SCAN single point with Bader charges (14 atoms, 384 k-points): 29 s on 16 vCPUs (AMD EPYC)."]}}